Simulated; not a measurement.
{"material": "Al₀.₅₆₂₅Ga₀.₄₃₇₅N/Al₀.₇₅Ga₀.₂₅N on Al₀.₇₅Ga₀.₂₅N(0001)", "family": "junctions of wurtzite nitrides and oxides", "design": {"substrate": "Al0.75Ga0.25N", "face": "0001", "first": "Al0.5625Ga0.4375N", "second": "Al0.75Ga0.25N"}, "junction": "Al₀.₅₆₂₅Ga₀.₄₃₇₅N/Al₀.₇₅Ga₀.₂₅N on Al₀.₇₅Ga₀.₂₅N(0001)", "substrate": "Al0.75Ga0.25N", "face": "0001", "method": "VASP. Each layer is strained to the substrate's lattice and relaxed in r²SCAN+rVV10. Its band edges are HSE06's, plus the shift that spin–orbit coupling gives the valence edge in r²SCAN. A superlattice of the two, relaxed in r²SCAN, lines them up. An alloy's conduction edge is the centre of its lowest unfolded valley.", "check_against_measurements": {"summary": "Against ten measured wurtzite junctions, all with GaN or ZnO as one side, changes in the barrier for holes were worse than predicting none. That comes from ScAlN on GaN, which missed a second-hand value (Jin et al., 2020, as quoted by Lonergan et al., 2026) by 0.79 eV. Our DFT code gives the same barrier within 0.01, and the cause is unchecked. Scandium was left out of these rules after that was seen. The other nine missed by 0.07 on average, where their measured barriers average only 0.11 and none is over 0.25, so they miss the bar too. Of four barriers for electrons, two came out at about half the measured value, and one at over twice it. Larger barriers are unchecked, and the gaps weren't scored.", "properties": {"barrier for electrons": {"bar": "missed, with only four measured junctions against the six needed, which were 0.18 eV off on barriers that average 0.33", "least_change_taken_as_resolved": "0.35 eV"}, "barrier for holes": {"bar": "missed, with an error in a change of 0.25 eV, or 0.09 without one junction with scandium, where predicting no change has 0.17 and the bar is half of that", "least_change_taken_as_resolved": "0.35 eV"}}, "failed": {"barrier for holes, counting one junction with scandium, which was then left out of the family": "an error in a change of 0.25 eV, against a bar of 0.09 and 0.17 for predicting no change"}}, "limits": "The atoms are at rest and the interfaces abrupt. Each layer is taken as coherent and uniform, whether or not it could be grown so. This method's gaps are mostly too small, by up to about 0.3 eV in cubic III–V compounds, 0.5 in cubic II–VI ones and 0.9 in ZnO, so it can close a narrow gap that is really open. On this polar face the layers' polarisation gives them fields. The barriers are the steps at the interfaces, without those. An alloy's small cell can split its top valence bands without any strain, which lifts its valence edge. The small cell also mixes the valleys, so the conduction edge can lie 0.3 eV above the cell's lowest level, and is then uncertain by about 0.1. The line-up is the mean over two cuts of the alloy's cell, of which the first is shown.", "definition": "A barrier is the step in energy that a carrier meets in passing from the first layer into the second, as the mean of the superlattice's two interfaces. For electrons it is the second layer's conduction edge less the first's, and for holes the first layer's valence edge less the second's.", "barriers_eV": {"HSE06": {"electrons": 0.274, "holes": 0.143}, "HSE06 with spin–orbit coupling": {"electrons": 0.274, "holes": 0.142}}, "alignment_as_calculated": "of type I, with both carriers in the first layer, though its smaller barrier is near enough to zero for the method's error to change the type", "fields_along_0001_in_the_superlattices_layers_MV_per_cm": [-1.5, 0.9], "first_layer": {"material": "Al0.5625Ga0.4375N", "cell": "one special quasirandom structure of 32 atoms", "unstrained_a_by_Vegards_law_A": 3.137, "mean_strain_in_plane_percent": -0.48, "strain_along_growth_axis_percent": 0.42, "mean_tensile_stress_in_plane_GPa": -2.0, "mean_bond_lengths_A": {"Al–N": 1.888, "Ga–N": 1.939}, "band_gap_eV": {"HSE06": 4.505, "HSE06 with spin–orbit coupling": 4.505}, "HSE06_valleys_above_conduction_edge_eV": {"Γ": [0.0], "U": [1.35, 1.35, 1.35], "K": [1.74], "M": [2.22, 2.23, 2.22]}, "r2SCAN_splitting_of_top_two_valence_bands_by_strain_and_the_cells_low_symmetry_eV": 0.019, "structure_before_relaxing": {"cell_A": [[6.244, 0.0, 0.0], [-3.122, 5.407, 0.0], [0.0, 0.0, 10.153]], "symbols": ["Al", "N", "Al", "N", "Ga", "N", "Al", "N", "Ga", "N", "Al", "N", "Al", "N", "Ga", "N", "Al", "N", "Ga", "N", "Al", "N", "Ga", "N", "Ga", "N", "Al", "N", "Al", "N", "Ga", "N"], "positions_A": [[0.0, 1.802, 1.269], [0.0, 1.802, 3.173], [1.561, 0.901, 3.807], [1.561, 0.901, 0.635], [0.0, 1.802, 6.346], [0.0, 1.802, 8.249], [1.561, 0.901, 8.884], [1.561, 0.901, 5.711], [-1.561, 4.506, 1.269], [-1.561, 4.506, 3.173], [0.0, 3.605, 3.807], [0.0, 3.605, 0.635], [-1.561, 4.506, 6.346], [-1.561, 4.506, 8.249], [0.0, 3.605, 8.884], [0.0, 3.605, 5.711], [3.122, 1.802, 1.269], [3.122, 1.802, 3.173], [4.683, 0.901, 3.807], [4.683, 0.901, 0.635], [3.122, 1.802, 6.346], [3.122, 1.802, 8.249], [4.683, 0.901, 8.884], [4.683, 0.901, 5.711], [1.561, 4.506, 1.269], [1.561, 4.506, 3.173], [3.122, 3.605, 3.807], [3.122, 3.605, 0.635], [1.561, 4.506, 6.346], [1.561, 4.506, 8.249], [3.122, 3.605, 8.884], [3.122, 3.605, 5.711]]}, "structure_after_relaxing": {"cell_A": [[6.244, 0.0, 0.0], [-3.122, 5.407, 0.0], [0.0, 0.0, 10.166]], "symbols": ["Al", "N", "Al", "N", "Ga", "N", "Al", "N", "Ga", "N", "Al", "N", "Al", "N", "Ga", "N", "Al", "N", "Ga", "N", "Al", "N", "Ga", "N", "Ga", "N", "Al", "N", "Al", "N", "Ga", "N"], "positions_A": [[0.009, 1.799, 1.271], [0.038, 1.822, 3.172], [1.564, 0.906, 3.805], [1.564, 0.937, 0.626], [0.01, 1.801, 6.343], [0.034, 1.782, 8.285], [1.567, 0.899, 8.888], [1.597, 0.885, 5.692], [-1.563, 4.513, 1.291], [-1.563, 4.506, 3.249], [-0.002, 3.6, 3.815], [-0.003, 3.57, 0.662], [-1.561, 4.51, 6.318], [-1.562, 4.551, 8.219], [-0.004, 3.612, 8.882], [-0.002, 3.639, 5.707], [3.114, 1.8, 1.273], [3.084, 1.825, 3.167], [4.68, 0.91, 3.808], [4.681, 0.938, 0.69], [3.114, 1.803, 6.334], [3.084, 1.781, 8.225], [4.674, 0.901, 8.892], [4.65, 0.887, 5.755], [1.564, 4.502, 1.291], [1.564, 4.465, 3.238], [3.124, 3.597, 3.825], [3.125, 3.567, 0.651], [1.562, 4.5, 6.319], [1.56, 4.508, 8.207], [3.124, 3.604, 8.871], [3.125, 3.6, 5.727]]}}, "second_layer": {"material": "Al0.75Ga0.25N", "cell": "one special quasirandom structure of 32 atoms", "unstrained_a_by_Vegards_law_A": 3.122, "mean_strain_in_plane_percent": 0.0, "strain_along_growth_axis_percent": 0.14, "mean_tensile_stress_in_plane_GPa": 0.3, "mean_bond_lengths_A": {"Al–N": 1.891, "Ga–N": 1.942}, "band_gap_eV": {"HSE06": 4.921, "HSE06 with spin–orbit coupling": 4.92}, "HSE06_valleys_above_conduction_edge_eV": {"Γ": [0.0], "U": [1.11, 1.12, 1.11], "K": [1.4], "M": [1.92, 1.94, 1.92]}, "r2SCAN_splitting_of_top_two_valence_bands_by_strain_and_the_cells_low_symmetry_eV": 0.087, "structure_before_relaxing": {"cell_A": [[6.244, 0.0, 0.0], [-3.122, 5.407, 0.0], [0.0, 0.0, 10.046]], "symbols": ["Al", "N", "Al", "N", "Al", "N", "Ga", "N", "Al", "N", "Ga", "N", "Al", "N", "Al", "N", "Al", "N", "Al", "N", "Al", "N", "Ga", "N", "Al", "N", "Al", "N", "Ga", "N", "Al", "N"], "positions_A": [[0.0, 1.802, 1.256], [0.0, 1.802, 3.139], [1.561, 0.901, 3.767], [1.561, 0.901, 0.628], [0.0, 1.802, 6.279], [0.0, 1.802, 8.162], [1.561, 0.901, 8.79], [1.561, 0.901, 5.651], [-1.561, 4.506, 1.256], [-1.561, 4.506, 3.139], [0.0, 3.605, 3.767], [0.0, 3.605, 0.628], [-1.561, 4.506, 6.279], [-1.561, 4.506, 8.162], [0.0, 3.605, 8.79], [0.0, 3.605, 5.651], [3.122, 1.802, 1.256], [3.122, 1.802, 3.139], [4.683, 0.901, 3.767], [4.683, 0.901, 0.628], [3.122, 1.802, 6.279], [3.122, 1.802, 8.162], [4.683, 0.901, 8.79], [4.683, 0.901, 5.651], [1.561, 4.506, 1.256], [1.561, 4.506, 3.139], [3.122, 3.605, 3.767], [3.122, 3.605, 0.628], [1.561, 4.506, 6.279], [1.561, 4.506, 8.162], [3.122, 3.605, 8.79], [3.122, 3.605, 5.651]]}, "structure_after_relaxing": {"cell_A": [[6.244, 0.0, 0.0], [-3.122, 5.407, 0.0], [0.0, 0.0, 10.06]], "symbols": ["Al", "N", "Al", "N", "Al", "N", "Ga", "N", "Al", "N", "Ga", "N", "Al", "N", "Al", "N", "Al", "N", "Al", "N", "Al", "N", "Ga", "N", "Al", "N", "Al", "N", "Ga", "N", "Al", "N"], "positions_A": [[0.001, 1.805, 1.256], [0.003, 1.763, 3.144], [1.561, 0.899, 3.757], [1.564, 0.904, 0.691], [0.001, 1.797, 6.262], [-0.001, 1.84, 8.153], [1.563, 0.904, 8.794], [1.561, 0.897, 5.667], [-1.564, 4.503, 1.244], [-1.596, 4.526, 3.134], [-0.003, 3.606, 3.754], [-0.003, 3.602, 0.647], [-1.566, 4.507, 6.274], [-1.564, 4.468, 8.176], [-0.007, 3.603, 8.799], [-0.033, 3.588, 5.699], [3.12, 1.808, 1.267], [3.119, 1.803, 3.166], [4.683, 0.901, 3.746], [4.68, 0.906, 0.702], [3.122, 1.804, 6.247], [3.122, 1.844, 8.141], [4.68, 0.912, 8.808], [4.684, 0.936, 5.644], [1.563, 4.5, 1.24], [1.595, 4.522, 3.138], [3.124, 3.605, 3.749], [3.125, 3.599, 0.643], [1.569, 4.506, 6.28], [1.563, 4.47, 8.235], [3.128, 3.601, 8.802], [3.158, 3.589, 5.64]]}}, "superlattice_before_relaxing": {"cell_A": [[6.244, 0.0, 0.0], [-3.122, 5.407, 0.0], [0.0, 0.0, 30.34]], "symbols": ["Al", "N", "Al", "N", "Ga", "N", "Al", "N", "Ga", "N", "Al", "N", "Al", "N", "Ga", "N", "Al", "N", "Ga", "N", "Al", "N", "Ga", "N", "Ga", "N", "Al", "N", "Al", "N", "Ga", "N", "Al", "N", "Al", "N", "Ga", "N", "Al", "N", "Al", "N", "Ga", "N", "Ga", "N", "Al", "N", "Al", "N", "Al", "N", "Al", "N", "Ga", "N", "Al", "N", "Ga", "N", "Al", "N", "Al", "N", "Al", "N", "Al", "N", "Al", "N", "Ga", "N", "Al", "N", "Al", "N", "Ga", "N", "Al", "N", "Al", "N", "Al", "N", "Al", "N", "Ga", "N", "Al", "N", "Al", "N", "Al", "N", "Al", "N"], "positions_A": [[0.009, 1.799, 1.271], [0.038, 1.822, 3.172], [1.564, 0.906, 3.805], [1.564, 0.937, 0.626], [0.01, 1.801, 6.343], [0.034, 1.782, 8.285], [1.567, 0.899, 8.888], [1.597, 0.885, 5.692], [-1.563, 4.513, 1.291], [-1.563, 4.506, 3.249], [-0.002, 3.6, 3.815], [-0.003, 3.57, 0.662], [-1.561, 4.51, 6.318], [-1.562, 4.551, 8.219], [-0.004, 3.612, 8.882], [-0.002, 3.639, 5.707], [3.114, 1.8, 1.273], [3.084, 1.825, 3.167], [4.68, 0.91, 3.808], [4.681, 0.938, 0.69], [3.114, 1.803, 6.334], [3.084, 1.781, 8.225], [4.674, 0.901, 8.892], [4.65, 0.887, 5.755], [1.564, 4.502, 1.291], [1.564, 4.465, 3.238], [3.124, 3.597, 3.825], [3.125, 3.567, 0.651], [1.562, 4.5, 6.319], [1.56, 4.508, 8.207], [3.124, 3.604, 8.871], [3.125, 3.6, 5.727], [0.009, 1.799, 11.437], [0.038, 1.822, 13.338], [1.564, 0.906, 13.971], [1.564, 0.937, 10.792], [-1.563, 4.513, 11.457], [-1.563, 4.506, 13.416], [-0.002, 3.6, 13.981], [-0.003, 3.57, 10.828], [3.114, 1.8, 11.439], [3.084, 1.825, 13.334], [4.68, 0.91, 13.975], [4.681, 0.938, 10.856], [1.564, 4.502, 11.458], [1.564, 4.465, 13.404], [3.124, 3.597, 13.991], [3.125, 3.567, 10.818], [0.001, 1.805, 16.506], [0.003, 1.763, 18.394], [1.561, 0.899, 19.007], [1.564, 0.904, 15.94], [0.001, 1.797, 21.511], [-0.001, 1.84, 23.403], [1.563, 0.904, 24.044], [1.561, 0.897, 20.916], [-1.564, 4.503, 16.493], [-1.596, 4.526, 18.384], [-0.003, 3.606, 19.004], [-0.003, 3.602, 15.896], [-1.566, 4.507, 21.523], [-1.564, 4.468, 23.426], [-0.007, 3.603, 24.049], [-0.033, 3.588, 20.948], [3.12, 1.808, 16.517], [3.119, 1.803, 18.415], [4.683, 0.901, 18.995], [4.68, 0.906, 15.952], [3.122, 1.804, 21.497], [3.122, 1.844, 23.391], [4.68, 0.912, 24.058], [4.684, 0.936, 20.894], [1.563, 4.5, 16.49], [1.595, 4.522, 18.387], [3.124, 3.605, 18.999], [3.125, 3.599, 15.892], [1.569, 4.506, 21.53], [1.563, 4.47, 23.485], [3.128, 3.601, 24.052], [3.158, 3.589, 20.89], [0.001, 1.805, 26.566], [0.003, 1.763, 28.454], [1.561, 0.899, 29.067], [1.564, 0.904, 26.001], [-1.564, 4.503, 26.553], [-1.596, 4.526, 28.444], [-0.003, 3.606, 29.064], [-0.003, 3.602, 25.956], [3.12, 1.808, 26.577], [3.119, 1.803, 28.475], [4.683, 0.901, 29.056], [4.68, 0.906, 26.012], [1.563, 4.5, 26.55], [1.595, 4.522, 28.447], [3.124, 3.605, 29.059], [3.125, 3.599, 25.952]]}, "superlattice_after_relaxing": {"cell_A": [[6.244, 0.0, 0.0], [-3.122, 5.407, 0.0], [0.0, 0.0, 30.34]], "symbols": ["Al", "N", "Al", "N", "Ga", "N", "Al", "N", "Ga", "N", "Al", "N", "Al", "N", "Ga", "N", "Al", "N", "Ga", "N", "Al", "N", "Ga", "N", "Ga", "N", "Al", "N", "Al", "N", "Ga", "N", "Al", "N", "Al", "N", "Ga", "N", "Al", "N", "Al", "N", "Ga", "N", "Ga", "N", "Al", "N", "Al", "N", "Al", "N", "Al", "N", "Ga", "N", "Al", "N", "Ga", "N", "Al", "N", "Al", "N", "Al", "N", "Al", "N", "Al", "N", "Ga", "N", "Al", "N", "Al", "N", "Ga", "N", "Al", "N", "Al", "N", "Al", "N", "Al", "N", "Ga", "N", "Al", "N", "Al", "N", "Al", "N", "Al", "N"], "positions_A": [[0.003, 1.795, 1.27], [0.034, 1.819, 3.172], [1.564, 0.906, 3.795], [1.56, 0.938, 0.636], [0.01, 1.802, 6.34], [0.034, 1.782, 8.289], [1.566, 0.899, 8.89], [1.598, 0.886, 5.689], [-1.57, 4.51, 1.285], [-1.566, 4.505, 3.248], [-0.002, 3.6, 3.806], [-0.002, 3.568, 0.679], [-1.561, 4.512, 6.314], [-1.563, 4.552, 8.221], [-0.006, 3.613, 8.884], [-0.001, 3.64, 5.704], [3.119, 1.804, 1.255], [3.086, 1.827, 3.158], [4.678, 0.91, 3.808], [4.684, 0.94, 0.644], [3.113, 1.804, 6.333], [3.082, 1.782, 8.229], [4.673, 0.902, 8.893], [4.649, 0.888, 5.759], [1.57, 4.507, 1.279], [1.566, 4.467, 3.232], [3.124, 3.596, 3.821], [3.124, 3.567, 0.615], [1.561, 4.5, 6.318], [1.559, 4.508, 8.211], [3.124, 3.605, 8.873], [3.124, 3.6, 5.728], [0.008, 1.799, 11.442], [0.038, 1.821, 13.347], [1.561, 0.907, 13.985], [1.563, 0.936, 10.799], [-1.562, 4.513, 11.466], [-1.562, 4.507, 13.433], [-0.001, 3.596, 13.998], [-0.004, 3.57, 10.836], [3.113, 1.799, 11.446], [3.083, 1.822, 13.346], [4.682, 0.91, 13.988], [4.68, 0.939, 10.864], [1.561, 4.503, 11.465], [1.561, 4.465, 13.418], [3.122, 3.595, 13.997], [3.125, 3.567, 10.829], [0.007, 1.799, 16.497], [0.006, 1.76, 18.385], [1.562, 0.897, 19.005], [1.563, 0.906, 15.883], [0.002, 1.797, 21.51], [0.001, 1.841, 23.402], [1.564, 0.904, 24.048], [1.562, 0.896, 20.913], [-1.564, 4.509, 16.477], [-1.596, 4.529, 18.37], [-0.004, 3.605, 18.998], [0.0, 3.599, 15.898], [-1.566, 4.506, 21.524], [-1.563, 4.468, 23.426], [-0.006, 3.603, 24.054], [-0.033, 3.588, 20.944], [3.115, 1.802, 16.505], [3.118, 1.8, 18.404], [4.684, 0.901, 18.991], [4.681, 0.904, 15.943], [3.123, 1.805, 21.495], [3.122, 1.845, 23.39], [4.681, 0.912, 24.058], [4.685, 0.937, 20.89], [1.564, 4.5, 16.491], [1.596, 4.522, 18.384], [3.126, 3.604, 18.99], [3.122, 3.596, 15.892], [1.57, 4.505, 21.528], [1.564, 4.469, 23.484], [3.129, 3.601, 24.056], [3.16, 3.588, 20.883], [0.001, 1.805, 26.573], [0.0, 1.763, 28.46], [1.561, 0.903, 29.074], [1.564, 0.904, 26.006], [-1.563, 4.504, 26.563], [-1.596, 4.527, 28.456], [-0.001, 3.604, 29.076], [-0.002, 3.603, 25.962], [3.122, 1.808, 26.584], [3.122, 1.803, 28.48], [4.683, 0.904, 29.074], [4.681, 0.907, 26.012], [1.564, 4.503, 26.558], [1.596, 4.527, 28.456], [3.123, 3.603, 29.067], [3.125, 3.6, 25.958]]}, "run_times": ["r²SCAN+rVV10 relaxation of a strained layer in VASP, 2 runs (32 atoms): 796 to 1,125 s each on 16 vCPUs (AMD EPYC).", "r²SCAN and HSE06 levels of a strained layer in VASP, 2 runs (32 atoms): 1,219 to 1,793 s each on 16 vCPUs (AMD EPYC).", "r²SCAN levels of a strained layer, without and with spin–orbit coupling, in VASP, 2 runs (32 atoms): 650 to 919 s each on 16 vCPUs (AMD EPYC).", "r²SCAN relaxation of the superlattice in VASP, 2 runs (96 atoms): 863 to 1,091 s each on 60 vCPUs (AMD EPYC)."]}